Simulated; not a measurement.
{"formula": "CaY2ScAs4", "space_group": "P2/m", "property": "optical response and colour of a metal", "method": {"name": "r²SCAN", "program": "dft", "known_error": "In our tests on 21 metals, its reflectance near 633 nm missed the measured one by 4 percentage points in the median, but by 19 to 28 in copper, TiN and AuAl₂, and in an earlier test by 38 in VN."}, "notes": ["The spectrum is that of independent particles, without local fields or spin–orbit coupling. The free electrons' damping isn't calculated, but taken as 0.1 eV. The transitions between bands are smeared by 0.1 eV, and their lifetimes, which would smooth peaks and dips, are left out.", "A reflectance is a flat surface's at normal incidence, and the colour is that of its mirror reflection in daylight. They and ε are means over polarisations. The film is free-standing and has that mean ε, and the sunlight is AM1.5G. The sphere is far smaller than the wavelength, and a value for a range is a mean over photon energy. The dip is the lowest clear local minimum from 390 to 750 nm, and its place is only rough.", "The lowest plasmon is taken as the first energy at which ε₁ rises through zero with an ε₂ under 2, or under 5 if that zero is sharp. The strongest peak of energy loss can lie far higher. Over 8 eV ε₁ often grazes zero, so the plasmon can be many eV wide, and another zero could have counted. Its energy hasn't been tested against measurement."], "values": {"unscreened_plasma_energy_of_free_electrons_eV": 3.04, "least_unscreened_plasma_energy_over_polarisations_eV": 2.85, "polarisation_of_plasmon_and_onset": "in the direction in which the crystal conducts best", "lowest_plasmon_eV": 16.13, "interband_onset_eV": null, "reflectance_percent": {"450 nm": 30, "550 nm": 29, "633 nm": 32, "650 nm": 33}, "permittivity_at_633_nm": {"ε1": 3.3, "ε2": 7.7}, "dip_in_reflectance": {"wavelength_nm": 420, "reflectance_percent": 28}, "interband_ε2": {"0.5 eV": 6.9, "0.75 eV": 21, "1 eV": 12, "1.25 eV": 13, "1.5 eV": 11, "2 eV": 7.5, "3 eV": 6.4, "5 eV": 6.6}, "colour_CIELAB": {"L*": 61, "a*": 2, "b*": 0, "C*": 2}, "sunlight_absorbed_by_an_opaque_piece_percent": 62, "daylight_through_a_10_nm_film_percent": 51, "width_of_hyperbolic_range_eV": 0.0, "absorption_of_a_small_sphere_in_water_um2_per_um3": {"400 to 700 nm": 16, "700 to 1350 nm": 9.8}, "mean_interband_ε2_from_800_to_2500_nm": 14}, "structure": {"cell": {"a": 7.03, "b": 4.078, "c": 7.103, "beta": 109.48}, "sites": [["Ca", "1a", 0, 0, 0], ["Y", "1e", 0.5, 0.5, 0], ["Y", "1g", 0.5, 0, 0.5], ["Sc", "1f", 0, 0.5, 0.5], ["As", "2m", 0.2418, 0, 0.7377], ["As", "2n", 0.2495, 0.5, 0.2608]], "relaxed_in": "r²SCAN", "starting_structure": "a calculated one from the Alexandria database"}, "ground_state": {"method": "r²SCAN", "program": "dft", "energy_above_hull_meV_per_atom": 87, "magnetic_order": "none"}, "notes_on_the_results": {"notes": ["The free electrons' plasma energy is 3.04 eV (3.2 along b, 3.1 along a and 2.9 perpendicular to the ab plane). The plasmon is given for light polarised in the direction in which the crystal conducts best. That polarisation's ε₁ first rises through zero at 0.98 eV, but with an ε₂ of 12 that is too damped to count as a plasmon. The lowest zero that is sharp, or has little loss, is the plasmon at 16.13 eV.", "Up to 8 eV, the mean ε₂ of the transitions between bands has local peaks of 21 at 0.8 eV, 9.0 at 3.6 eV and 8.3 at 6.0 eV. For light polarised in the direction in which the crystal conducts best, the ε₂ of the transitions between bands is already over 1 at 0.3 eV, the lowest energy that is looked at, so no onset is given. A clear window, in which it stays under 1 just above the plasmon, is looked for only where the plasmon lies under 5 eV.", "The absorption of a small sphere of it in water has no strong, clear peak between 0.5 and 5 eV, but rises to 45 μm² per μm³ by 5 eV. The sphere's plasmon needs ε₁ near −3.5 and a small ε₂.", "From 0.53 eV to 0.98 eV, ε₁ is negative for one polarisation and positive for another, and that is the widest of several such stretches. But to count as hyperbolic it has to be larger in size than ε₂ in both, and no such range is 0.05 eV wide. Within that stretch it comes nearest at 0.56 eV, where ε is −3.3 + 18i along b and 3.5 + 16i perpendicular to the ab plane."]}, "run_times": {"this_property": ["r²SCAN single point with independent-particle optics (8 atoms, 324 k-points, 126 bands, k·p interpolation between the k-points): 78 s on 4 vCPUs (AMD EPYC)."]}}